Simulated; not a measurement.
{"step": "SiHCl3* → SiCl3* + H*", "face": "tetragonal MoSi₂(110)", "about": "Part of a network of reactions for the thermal atomic layer deposition of MoSi2 on itself. The slab was cut from the crystal at rev-vdW-DF2's lattice (a = 3.215, c = 7.867 Å), and is 6.8 Å thick, with its lowest 50% of atoms held and Mo and Si outermost. In rev-vdW-DF2 its surface energy is 8% above that of the lowest face that was tried, (112), at chemical potentials midway between those of the film's equilibria with its two neighbouring solids. In rev-vdW-DF2's tests of this slab with Cl, CO and an adatom, a finer k-mesh than the energies' moved an energy of adsorption by up to 0.005 eV (0.2%), a wider cell (where the site was the same) by 0.007 eV (0.3%), and more held layers by 0.04 eV (2.1%), where the percentages are of those energies' mean size. The film is taken to be this form of the crystal, though it may grow in another, or be amorphous.", "method": "Plane-wave PAW DFT in our DFT code. rev-vdW-DF2 made the structures and vibrations, from starts that learned potentials proposed, and r²SCAN+rVV10, optB88-vdW and RPBE are single points on those structures. optB88-vdW is close kin to rev-vdW-DF2, so their agreement shows little, and RPBE has no dispersion, so it binds large fragments too weakly. A star marks what is adsorbed. Each fragment is alone in its cell on a clean face, where a film that grows is crowded and rough. Energies are electronic, with no zero-point energy unless they say so. The slab is Mo28Si56, with its lowest 42 atoms held, in a cell of 1.25 nm² by 22.5 Å, with a dipole correction. Its k-mesh is 2×2 shifted for structures and 3×3 for energies, which are extrapolated from a Gaussian smearing of 0.2 eV. Each energy had a search for lower electronic states. rev-vdW-DF2's also tested for a magnet, and the other methods have spin only where it found one. Wavenumbers are with the slab held still, so by the reduced mass the stretch of a bond to one of its atoms is too low, by up to about half where that atom is much the lighter. Reactants and products are each at their lowest found, and apart, from runs that aren't among those timed here. For a metal complex that any cycle doses, a whole silane, H2, O2, O3 and N2O, that is only among the forms in which it lands from the gas. Free molecules and solids were relaxed in rev-vdW-DF2 too, in cells and meshes of their own, and each method has one cutoff for them and the slab. Atoms count as bonded within 1.22 times the sum of their covalent radii plus 0.1 Å, and hollows of different stacking aren't told apart.", "search": "The learned potential PET-MAD began 18 scans and 40 guesses with the bonds half made, and refined the lowest, which it also tried at 24 other places. Another learned potential climbed from 32 copies of the lowest tops. DFT tried 3 of the lowest paths, and a lower one may exist. Moves between sites and conformers are taken to be faster than the step. One calculator jumped between all these structures, which is the likely cause of any warning on its trajectory's energy.", "known_errors": ["Against 15 barriers of small molecules on Ru, Rh, Ir and NiAl, derived from measurements (three are those of functionals that match molecular beams, one of them RPBE), the mean absolute error was 0.41 eV (46% of the mean size) in rev-vdW-DF2, 0.50 (55%) in r²SCAN+rVV10, 0.35 (39%) in optB88-vdW and 0.16 (18%) in RPBE. On average rev-vdW-DF2 put the 7 from the gas 0.56 eV (77%) too low, the 5 splittings on the surface 0.29 eV (31%) too low and the 3 recombinations 0.28 eV (22%) too high. In rev-vdW-DF2, 29 differences between them of over 0.2 eV (0.87 on average) were 58% off, and 86% had the right sign. So rev-vdW-DF2 missed our pass mark (0.2 eV and 25%, with differences under 50% off and 85% right in sign). RPBE met it. Trends between faces are barely tested. No measured case had a halogen, a precursor or a large ligand, or was on Mo or a silicide.", "A random 162 steps were searched again on PET-MAD alone, about three times as hard and from another seed. In rev-vdW-DF2 its top was over 0.1 eV lower (about 14% of a typical barrier) in 24, and that much higher in 11. Only 10 of the lower ones were converged saddles that lead to the products, and those were at most 0.5 eV lower.", "As a test of the program alone, VASP made r²SCAN+rVV10 single points on the same structures for 1099 steps of smaller fragments without spin. Its barriers differed from our DFT code's by a mean 0.004 eV (0.6% of their mean size), and by at most 0.03."], "outcome": "The top is a saddle that was converged on DFT's forces, with a negative curvature along its mode. DFT relaxations from its two sides gave the structures before and after it. Those could stop at 0.05 eV/Å, so either may be a shelf and no true minimum. The saddle's mode hardly changes the reacting Si–H distance, so it's mainly another motion, such as a turn, a slide or an approach to the slab.", "top_above_the_reactants_eV": {"rev-vdW-DF2": 0.16, "r²SCAN+rVV10": 0.23, "optB88-vdW": 0.16, "RPBE": 0.21, "range": "0.07 eV, 37% of their mean size (0.07 eV without RPBE)"}, "top_above_the_free_molecule_eV": {"rev-vdW-DF2": -1.67, "r²SCAN+rVV10": -1.59, "optB88-vdW": -1.61, "RPBE": -0.46, "range": "1.21 eV, 91% of their mean size (0.08 eV without RPBE)", "signs": "agree"}, "reaction_energy_eV": {"rev-vdW-DF2": 0.02, "r²SCAN+rVV10": 0.17, "optB88-vdW": 0.01, "RPBE": 0.16, "range": "0.16 eV, of values near zero (0.16 eV without RPBE)", "signs": "too near zero to tell"}, "rates": {"about": "By transition-state theory, at kT/h over the highest in free energy of the top and the two sides, with no tunnelling, diffusion or count of equivalent paths. Where two fragments meet, a constant is per site, and is to be multiplied by both coverages. The adsorbate's atoms vibrate harmonically on a rigid slab, with imaginary modes and those under 50 cm⁻¹ raised to that, which understates the entropy of what is loosely bound.", "°C": [200, 300, 400], "forward": {"rev-vdW-DF2_zero_point_change_to_the_top_eV": -0.02, "rev-vdW-DF2_prefactor_over_the_top_at_300_°C_per_s": "1.4e+12", "log10_rate_constant_per_s": {"rev-vdW-DF2": [10.7, 11.0, 11.1], "r²SCAN+rVV10": [10.0, 10.4, 10.6], "optB88-vdW": [10.7, 10.9, 11.1], "RPBE": [10.2, 10.5, 10.8], "range": [0.7, 0.6, 0.5], "range_without_RPBE": [0.7, 0.6, 0.5]}}, "backward": {"rev-vdW-DF2_zero_point_change_to_the_top_eV": 0.03, "rev-vdW-DF2_prefactor_over_the_top_at_300_°C_per_s": "6.5e+11", "log10_rate_constant_per_s": {"rev-vdW-DF2": [10.1, 10.3, 10.5], "r²SCAN+rVV10": [11.0, 11.1, 11.2], "optB88-vdW": [9.9, 10.2, 10.4], "RPBE": [11.0, 11.1, 11.2], "range": [1.1, 0.9, 0.8], "range_without_RPBE": [1.1, 0.9, 0.8]}}, "from_the_gas": {"about": "Of an ideal gas that is trapped at every collision, and then either leaves or takes this step, on 15 sites a nm².", "collisions_per_site_and_s_at_10_Pa": [6900.0, 6300.0, 5800.0], "log10_chance_per_collision": {"rev-vdW-DF2": [0.0, 0.0, 0.0], "r²SCAN+rVV10": [0.0, 0.0, 0.0], "optB88-vdW": [0.0, 0.0, 0.0], "RPBE": [-0.1, -0.5, -0.9], "range": [0.1, 0.5, 0.9], "range_without_RPBE": [0.0, 0.0, 0.0]}}}, "in_rev-vdW-DF2": {"apart": {"SiHCl3*": "Cl to 1 Mo; Si to 1 Mo; H to 1 Mo", "SiCl3*": "Cl to 1 Mo (×2); Si to 1 Mo and 1 Si", "H*": "H to 1 Mo"}, "along_the_path": {"before": {"eV_against_the_top_on_the_structures_mesh": -0.17, "parting_Si2–H3_Å": 1.83, "bonded": "Cl to 1 Mo; Si to 1 Mo; H to 1 Mo"}, "top": {"eV_against_the_top_on_the_structures_mesh": 0.0, "parting_Si2–H3_Å": 2.7, "bonded": "Cl to 1 Mo; Si to 1 Mo and 1 Si; H to 1 Mo and 1 Si"}, "after": {"eV_against_the_top_on_the_structures_mesh": -0.07, "parting_Si2–H3_Å": 2.81, "bonded": "Cl to 1 Mo (×2); Si to 1 Mo and 1 Si; H to 1 Mo and 1 Si"}}, "at_the_top": {"bonds_to_the_slab_Å": {"Cl1–Mo(s)": [2.62], "Si2–Mo(s)": [2.51], "Si2–Si(s)": [2.78], "H3–Mo(s)": [1.81], "H3–Si(s)": [1.83]}, "own_bonds_Å": {"Cl1–Si2": 2.34, "Si2–Cl4": 2.08, "Si2–Cl5": 2.17}, "bader_charge_e": -0.95, "bader_charges_e": {"Cl1": -0.64, "Si2": 1.55, "H3": -0.42, "Cl4": -0.72, "Cl5": -0.71}, "work_function_eV": {"clean": 4.45, "with_it": 5.0}, "d_band_centre_of_the_bonded_atoms_when_clean_eV": -0.11, "largest_move_of_a_slab_atom_Å": 0.23, "wavenumbers_cm-1": "24i 58 70 113 128 158 176 181 225 271 391 512 517 620 1484", "structure_Å": "Cl1 0.00 0.00 2.39; Si2 -0.07 2.33 2.19; H3 1.32 4.45 1.25; Cl4 0.96 2.75 3.95; Cl5 -2.13 2.42 2.85; Mo(s) -0.24 -0.92 -0.05; Si(s) -1.17 1.47 -0.21; Mo(s) 0.56 3.38 0.00; Si(s) 2.28 5.47 0.07"}}, "run_times": ["a search for a fragment's poses with the learned potential PET-MAD (89 atoms): 741 s on 16 vCPUs (AMD EPYC).", "a search for a step's saddles with the learned potential PET-MAD (89 atoms): 768 s on 16 vCPUs (Intel Xeon).", "rev-vdW-DF2 search for a saddle and its ends in our DFT code, with the learned potential PET-MAD choosing the steps, 2 runs (89 atoms): 492 to 536 s each on 16 vCPUs (AMD EPYC).", "rev-vdW-DF2 relaxation of a slab in our DFT code (84 atoms): 23 s on 16 vCPUs (AMD EPYC).", "rev-vdW-DF2 single point on a slab in our DFT code, with a search for lower electronic states, 3 runs (84 to 89 atoms): 35 to 324 s each on 16 vCPUs (AMD EPYC, Intel Xeon).", "r²SCAN+rVV10 single point on a slab in our DFT code, with a search for lower electronic states, 2 runs (84 to 89 atoms): 137 to 251 s each on 16 vCPUs (AMD EPYC, Intel Xeon).", "optB88-vdW single point on a slab in our DFT code, with a search for lower electronic states, 2 runs (84 to 89 atoms): 54 to 63 s each on 16 vCPUs (AMD EPYC, Intel Xeon).", "RPBE single point on a slab in our DFT code, with a search for lower electronic states, 2 runs (84 to 89 atoms): 32 to 101 s each on 16 vCPUs (AMD EPYC, Intel Xeon).", "searches for saddles and their ends with a learned potential, and not DFT (89 atoms): 24 s on one shared H100.", "rev-vdW-DF2 force constants of an adsorbate by finite differences in our DFT code (89 atoms): 266 s on 16 vCPUs (AMD EPYC)."]}